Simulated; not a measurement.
{"material": "amorphous La₇₀Al₂₃Hf₇ oxynitride with 17% N", "family": "amorphous high-κ oxides", "design": {"base": "La", "second": "Al", "second_percent": 23, "third": "Hf", "third_percent": 7, "fourth": null, "fourth_percent": 0, "nitrogen": 17}, "nominal_atomic_percent": {"Al": 9.52, "Hf": 2.9, "La": 28.99, "N": 9.96, "O": 48.63}, "method": "One cell of this glass, which learned potentials quenched from the melt and DFT then relaxed. One cell's values scatter about the glass's. Springs kept the hot anions from pairing. So fast a quench leaves more disorder than a real glass has, and the composition may really crystallise or unmix. VASP then calculated the cells in r²SCAN+rVV10 at one k-point, without spin. A cell counts as relaxed if no force is over 0.15 eV/Å. A learned potential proposes how the ions follow a strain or a field, and directions in which it slides are pinned. That can leave one cell's modulus a fifth too high. The moduli are Voigt's averages, an upper bound. Neighbours are counted within 1.32 times the cation's usual distance to its three nearest anions, and their means are over the cations. The mean bond length averages each kind of bond's median. The formation energy is from the elements' crystals and molecules, whose runs had their own cutoff and k-meshes, with no correction. The electrons' responses are plain r²SCAN's. The spectrum is of independent electrons on a finer mesh, with the empty bands raised by HSE06's shift. Tauc's line is fitted where α is 30,000 to 200,000 per cm, and no gap is given where it ends well below the cells' lowest transitions. The index is at 633 nm, from ε∞ in a finite field, with that spectrum's dispersion.", "check_against_measurements": {"summary": "Against measurements on dense films and bulk glasses of oxides and oxynitrides, this method's mean error, and its root-mean-square error in a change, were: density 1% low and 5% (45 cases); Young's modulus 18% low and 21% (29 cases); index 1% high and 3% (34 cases); dielectric constant κ 3% low and 37% (76 cases); Tauc gap 13% low and 23% (31 cases, and 1 with no value). Over amorphous materials of all sorts, they were 1% high and 2% for 50 bond lengths, and 1% high and 13% for 53 coordination numbers. No formation energy or thermal conductivity was compared.", "properties": {"density": {"bar": "met", "least_change_taken_as_resolved": "12%"}, "Young's modulus": {"bar": "missed, with an error in a change of 21% (23% among films), against a bar of 11% and 64% for predicting no change", "least_change_taken_as_resolved": "26%"}, "refractive index": {"bar": "missed, with an error in a change of 4.1% among films, against a bar of 3.5% and 19% for predicting no change", "least_change_taken_as_resolved": "7%"}, "dielectric constant κ": {"bar": "missed, with an error in a change of 37% (45% among films), against a bar of 15% and 90% for predicting no change", "least_change_taken_as_resolved": "57%"}, "Tauc gap": {"bar": "missed, with an error in a change of 23%, against a bar of 9% and 39% for predicting no change", "least_change_taken_as_resolved": "26%"}, "mean bond length": {"bar": "missed, with an error in a change of 2.7% among films, against a bar of 2% and 22% for predicting no change", "least_change_taken_as_resolved": "4%"}, "mean coordination number": {"bar": "missed, with an error in a change of 13% (15% among films), against a bar of 10% and 69% for predicting no change", "least_change_taken_as_resolved": "17%"}}}, "known_limit": "In the comparison with measurements, five of nine films with much La or Zr had a calculated κ of 1.6 to 1.8 times the measured one, though two of LaLuO₃ had a third too little. So a rise in κ that comes from adding either may not be real.", "atoms_in_the_cell": {"Al": 9, "Hf": 3, "La": 29, "N": 10, "O": 48}, "density_g_per_cm3": 5.965, "youngs_modulus_gpa": 88.977, "mean_coordination": 5.878, "mean_bond_length_angstrom": 2.363, "formation_energy_ev_per_atom": -3.216, "static_dielectric_constant": 21.166, "refractive_index": 2.133, "tauc_gap_ev": 2.955, "bulk_modulus_gpa": 89.781, "shear_modulus_gpa": 33.329, "electronic_dielectric_constant": 4.347, "hse06_gap_between_levels_at_gamma_ev": 3.459, "failures": [], "structure_from_the_learned_potential": {"cubic_cell_side_angstrom": 11.664, "positions_angstrom": {"Al": [[10.704, 6.397, 5.458], [3.197, 8.337, 2.503], [6.389, 3.298, 3.477], [10.207, 0.366, 6.244], [2.829, 10.891, 4.104], [10.621, 3.602, 9.298], [7.282, 3.433, 0.587], [10.321, 3.363, 0.743], [2.195, 9.087, 10.244]], "Hf": [[0.553, 3.246, 6.287], [0.43, 5.659, 11.237], [7.195, 6.403, 5.391]], "La": [[1.804, 5.468, 3.2], [0.159, 0.594, 9.973], [4.329, 5.597, 6.682], [0.236, 9.15, 4.135], [4.836, 0.304, 10.082], [9.881, 9.323, 7.375], [5.988, 9.22, 0.571], [3.7, 2.626, 5.226], [6.266, 8.794, 8.604], [9.278, 5.94, 7.986], [8.51, 0.441, 9.095], [6.393, 3.483, 9.089], [8.57, 3.221, 5.824], [2.653, 3.176, 8.832], [0.274, 1.702, 3.091], [2.405, 11.097, 7.361], [1.351, 6.746, 8.265], [5.46, 6.089, 2.487], [7.971, 6.44, 11.133], [4.719, 8.828, 5.175], [9.475, 6.266, 2.45], [3.559, 3.009, 0.786], [8.486, 0.518, 0.744], [3.849, 6.305, 11.041], [6.324, 0.251, 6.452], [5.604, 0.286, 2.955], [2.523, 11.07, 1.056], [11.139, 8.964, 0.43], [8.265, 9.337, 3.796]], "N": [[3.458, 7.051, 3.875], [5.811, 7.377, 6.72], [7.619, 7.417, 1.41], [3.92, 10.061, 2.871], [11.121, 5.375, 9.484], [9.033, 7.164, 5.345], [1.533, 7.357, 10.742], [10.735, 11.495, 7.999], [7.249, 4.831, 3.964], [10.146, 10.448, 5.236]], "O": [[1.747, 1.637, 1.261], [8.527, 7.766, 9.021], [3.251, 5.229, 1.444], [4.48, 2.748, 10.25], [11.299, 7.343, 6.832], [5.964, 7.51, 10.539], [2.322, 9.792, 5.376], [10.45, 6.792, 0.349], [6.426, 7.687, 4.014], [6.15, 4.707, 0.116], [1.078, 10.27, 10.98], [4.295, 7.761, 1.222], [9.011, 3.561, 8.537], [7.339, 10.71, 2.038], [3.756, 9.753, 10.806], [10.622, 4.69, 6.0], [8.588, 1.113, 6.632], [1.983, 9.051, 8.492], [7.782, 10.355, 7.729], [3.883, 0.403, 4.888], [7.271, 4.91, 6.934], [10.222, 8.791, 2.531], [4.604, 3.375, 7.309], [10.88, 1.869, 5.445], [3.616, 5.919, 8.718], [11.539, 6.608, 3.955], [6.847, 10.773, 10.584], [1.51, 8.712, 2.008], [8.819, 4.337, 0.789], [1.91, 4.751, 6.753], [6.415, 2.082, 4.774], [2.488, 0.791, 9.355], [1.484, 3.344, 4.332], [6.93, 2.435, 2.012], [1.32, 11.329, 3.325], [6.413, 1.348, 8.542], [11.579, 4.484, 1.333], [2.036, 1.862, 6.632], [0.17, 2.829, 8.28], [10.084, 1.957, 1.779], [4.641, 3.527, 3.163], [6.414, 10.482, 4.687], [2.044, 4.415, 10.78], [9.991, 11.128, 11.09], [7.529, 2.222, 10.986], [4.691, 10.633, 7.664], [10.655, 2.68, 10.803], [4.514, 0.647, 0.834]]}}, "structure_relaxed_by_dft": {"cubic_cell_side_angstrom": 11.674, "positions_angstrom": {"Al": [[10.724, 6.385, 5.445], [3.195, 8.346, 2.514], [6.413, 3.3, 3.496], [10.214, 0.362, 6.261], [2.811, 10.906, 4.101], [10.631, 3.628, 9.298], [7.307, 3.43, 0.584], [10.352, 3.389, 0.757], [2.148, 9.094, 10.238]], "Hf": [[0.55, 3.24, 6.299], [0.419, 5.677, 11.216], [7.208, 6.404, 5.381]], "La": [[1.815, 5.469, 3.167], [0.14, 0.609, 9.976], [4.376, 5.593, 6.716], [0.248, 9.102, 4.152], [4.814, 0.287, 10.069], [9.938, 9.312, 7.37], [6.006, 9.226, 0.584], [3.696, 2.656, 5.257], [6.275, 8.81, 8.613], [9.253, 5.956, 7.986], [8.491, 0.369, 9.132], [6.397, 3.473, 9.13], [8.577, 3.217, 5.862], [2.643, 3.196, 8.851], [0.301, 1.696, 3.12], [2.374, 11.109, 7.37], [1.351, 6.737, 8.223], [5.469, 6.082, 2.484], [7.967, 6.444, 11.124], [4.725, 8.837, 5.162], [9.494, 6.255, 2.434], [3.601, 3.006, 0.776], [8.522, 0.549, 0.797], [3.837, 6.358, 11.044], [6.324, 0.268, 6.467], [5.591, 0.29, 2.963], [2.515, 11.076, 1.044], [11.109, 8.973, 0.442], [8.28, 9.373, 3.839]], "N": [[3.454, 7.055, 3.889], [5.81, 7.395, 6.71], [7.617, 7.4, 1.374], [3.909, 10.069, 2.874], [11.145, 5.407, 9.435], [9.049, 7.151, 5.405], [1.518, 7.363, 10.732], [10.76, 11.492, 8.007], [7.284, 4.841, 3.956], [10.157, 10.443, 5.253]], "O": [[1.797, 1.644, 1.313], [8.542, 7.796, 9.026], [3.311, 5.233, 1.432], [4.474, 2.723, 10.262], [11.428, 7.425, 6.685], [5.961, 7.52, 10.54], [2.318, 9.817, 5.383], [10.442, 6.801, 0.311], [6.456, 7.693, 4.001], [6.171, 4.67, 0.043], [1.049, 10.282, 10.995], [4.303, 7.785, 1.248], [9.007, 3.594, 8.563], [7.349, 10.737, 2.057], [3.722, 9.733, 10.793], [10.636, 4.697, 6.035], [8.6, 1.113, 6.645], [1.898, 9.07, 8.49], [7.798, 10.346, 7.704], [3.86, 0.442, 4.837], [7.258, 4.921, 6.928], [10.216, 8.815, 2.552], [4.627, 3.359, 7.338], [10.885, 1.863, 5.457], [3.608, 5.923, 8.73], [11.517, 6.559, 3.911], [6.828, 10.729, 10.548], [1.502, 8.668, 2.03], [8.833, 4.337, 0.803], [1.93, 4.725, 6.771], [6.438, 2.075, 4.778], [2.459, 0.786, 9.389], [1.469, 3.368, 4.348], [6.917, 2.452, 2.01], [1.295, 11.311, 3.314], [6.434, 1.333, 8.577], [11.578, 4.539, 1.348], [2.025, 1.845, 6.643], [0.154, 2.823, 8.289], [10.123, 1.992, 1.804], [4.662, 3.542, 3.201], [6.403, 10.505, 4.698], [2.038, 4.427, 10.802], [9.992, 11.135, 11.145], [7.583, 2.198, 11.017], [4.671, 10.671, 7.682], [10.696, 2.735, 10.822], [4.525, 0.606, 0.817]]}}, "run_times": ["melt and quench on the learned potential PET-MAD-S 1.6 (with VASP's single points, to correct its pressure), 6 runs (99 to 104 atoms): 7,066 to 13,820 s each on 4 vCPUs (AMD EPYC).", "r²SCAN+rVV10 relaxation in VASP, 6 runs (99 to 104 atoms): 548 to 3,803 s each on 16 vCPUs (AMD EPYC, Intel Xeon).", "r²SCAN response to a field in VASP, 4 runs (99 to 104 atoms): 3,234 to 5,434 s each on 16 vCPUs (AMD EPYC, Intel Xeon).", "r²SCAN+rVV10 force constants in VASP, 4 runs (99 to 104 atoms): 1,208 to 1,688 s each on 16 vCPUs (AMD EPYC, Intel Xeon).", "r²SCAN+rVV10 elastic constants in VASP, 6 runs (99 to 104 atoms): 2,039 to 4,513 s each on 16 vCPUs (AMD EPYC, Intel Xeon).", "HSE06 levels in VASP, 4 runs (99 to 104 atoms): 453 to 599 s each on 16 vCPUs (AMD EPYC, Intel Xeon).", "r²SCAN optical spectrum in VASP, 4 runs (99 to 104 atoms): 1,643 to 2,189 s each on 16 vCPUs (AMD EPYC).", "r²SCAN response to a field in VASP (again, by damped steps, as the Born charges had missed their sum rule) (104 atoms): 8,112 s on 16 vCPUs (AMD EPYC)."]}